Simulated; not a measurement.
{"formula": "AgAu5Al2", "space_group": "Immm", "property": "orbital make-up of the electronic states", "method": {"name": "r²SCAN, with Löwdin's projections of the states", "program": "our DFT code", "known_error": "In our tests on 61 crystals, our DFT code and VASP agreed within 0.05 eV on a centre and 1 point on a share nine times in ten, but another choice of orbitals often changes a share by 10 to 60% of itself, and typically moves a centre by 0.1 eV, or by 0.3 for an early metal's d and 0.7 for a metal's p."}, "notes": ["Our DFT code projects the states on free atoms' orbitals, made orthogonal by Löwdin's method, and our own script averages over energy, so counts and shares are approximate.", "A shell's centre is the mean energy of the middle 80% of its filled states, over all its element's atoms, and its marks are the means around their 10% and 90% points. Its count includes its share of the bonds, so a formally empty shell has one too.", "Energies are from the Fermi level, and states are counted down to −12 eV, or −17 for Al 3p. A shell may have gaps between its marks, so its centre is a mean and needn't be a level. Weight in a distant band can pull a mark far out, and the centre too.", "Densities of states are of both spins, and are converged to about 5%, except beside narrow peaks and in dips. Those at the Fermi level are averaged over about 0.1 eV, so beside a steep edge they take in its tail.", "These states are calculated without spin–orbit coupling, which would split Au 5d."], "caution": "Some of these results are doubtful; see the notes after them.", "values": {"filled_shells": {"Ag 4d": {"electrons_per_atom": 9.8, "centre_eV": -4.65, "lower_mark_eV": -6.1, "upper_mark_eV": -3.5}, "Au 5d": {"electrons_per_atom": 9.7, "centre_eV": -5.1, "lower_mark_eV": -6.9, "upper_mark_eV": -3.2}, "Al 3p": {"electrons_per_atom": 2.4, "centre_eV": -4.43, "lower_mark_eV": -8.1, "upper_mark_eV": -0.6}}, "states_at_the_fermi_level_per_eV_per_atom": 0.29, "mean_states_per_eV_per_atom_in_ranges_from_the_fermi_level": {"−1.5 to 0 eV": 0.28, "−0.3 to 0 eV": 0.27, "0 to 0.3 eV": 0.26, "0 to 1.5 eV": 0.29}, "shares_at_the_fermi_level_percent": {"Al 3p": 35, "Au 5d": 19, "Ag 4d": 2, "the rest": 43}, "states_at_the_fermi_level_per_eV_per_atom_of_its_element": {"Ag 4d": 0.054, "Au 5d": 0.09, "Al 3p": 0.41}}, "structure": {"cell": {"a": 3.088, "b": 8.247, "c": 10.796}, "sites": [["Ag", "2a", 0, 0, 0], ["Au", "2d", 0.5, 0, 0.5], ["Au", "8l", 0, 0.2401, 0.3667], ["Al", "4j", 0.5, 0, 0.2567]], "relaxed_in": "r²SCAN", "starting_structure": "a calculated one from the Alexandria database"}, "ground_state": {"method": "r²SCAN", "program": "our DFT code", "energy_above_hull_meV_per_atom": 96, "magnetic_order": "none"}, "notes_on_the_results": {"notes": ["Within 1.5 eV of the Fermi level the density of states, per eV and atom and averaged over about 0.1 eV, is highest (0.33) at +0.85 eV. Within 1.5 eV of the Fermi level it is lowest (0.24) at +0.40 eV.", "The rest of the states lies in shells that aren't named, such as most elements' outer s, or in no orbital, as between the atoms. At the Fermi level it is so large that the named shells are a poor description. Most metals' empty p shells aren't projected on, so their neighbours' counts and shares take in part of that weight."]}, "run_times": {"this_property": ["Our DFT code, r²SCAN single point with density of states (8 atoms, 12×12×12 k-mesh, 23×23×23 k-mesh for the density of states): 43 s on 16 vCPUs (AMD EPYC)."]}}